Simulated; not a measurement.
{"formula": "Ta2O5", "space_group": "Pmmn", "property": "Raman spectrum", "method": {"name": "harmonic modes at Γ, from force constants, Born charges and Raman tensors by perturbation theory in r²SCAN, with Placzek's formula for a powder's areas at 532 nm and 300 K, off resonance", "program": "The DFT code, with our own scripts for the modes, their symmetries and their areas", "known_error": "In our tests on 40 insulators, half of 110 measured Raman lines were met within 1.4%, and nine in ten within 7%; the line of largest area was the one that is measured strongest in 8 of 10 crystals (whose spectra we took from memory), and no efficiency was set against a measured one."}, "notes": ["Strongest means of largest area. Widths aren't calculated, and a narrow line may stand taller.", "Only a few kinds of bond are examined in naming a mode's motion, so it may also stretch others.", "The values leave out spin–orbit coupling.", "The remaining notes are on the crystal's structure and ground state.", "The gap in r²SCAN is typically 20 to 30% too narrow, by our tests."], "caution": "Some of these results are doubtful; see the notes after them.", "values": {"lines_allowed_by_symmetry": 21, "strongest_line_cm-1": 51, "strongest_line_percent_of_area": 34, "strongest_line_efficiency_1e-9_per_cm_per_sr": 2600, "total_efficiency_1e-9_per_cm_per_sr": 7600, "lines": [{"frequency_cm-1": 51, "symmetry": "Ag", "area_percent_of_strongest": 100, "kinetic_energy_and_motion": "Ta 95%"}, {"frequency_cm-1": 57, "symmetry": "B3g", "area_percent_of_strongest": 2, "kinetic_energy_and_motion": "Ta 97%"}, {"frequency_cm-1": 89, "symmetry": "B2g", "area_percent_of_strongest": 6, "kinetic_energy_and_motion": "Ta 79%, O 21%"}, {"frequency_cm-1": 107, "symmetry": "B1g", "area_percent_of_strongest": 13, "kinetic_energy_and_motion": "Ta 98%"}, {"frequency_cm-1": 145, "symmetry": "B3g", "area_percent_of_strongest": "<1", "kinetic_energy_and_motion": "Ta 80%, O 20%"}, {"frequency_cm-1": 147, "symmetry": "B2g", "area_percent_of_strongest": 2, "kinetic_energy_and_motion": "O 84%, Ta 16%"}, {"frequency_cm-1": 189, "symmetry": "B1g", "area_percent_of_strongest": 5, "kinetic_energy_and_motion": "O 99%"}, {"frequency_cm-1": 219, "symmetry": "Ag", "area_percent_of_strongest": "<1", "kinetic_energy_and_motion": "O 58%, Ta 42%"}, {"frequency_cm-1": 229, "symmetry": "B2g", "area_percent_of_strongest": 2, "kinetic_energy_and_motion": "O 96%"}, {"frequency_cm-1": 256, "symmetry": "Ag", "area_percent_of_strongest": 61, "kinetic_energy_and_motion": "O 95%"}, {"frequency_cm-1": 257, "symmetry": "B3g", "area_percent_of_strongest": 2, "kinetic_energy_and_motion": "O 87%"}, {"frequency_cm-1": 281, "symmetry": "B3g", "area_percent_of_strongest": "<1", "kinetic_energy_and_motion": "O 97%"}, {"frequency_cm-1": 282, "symmetry": "Ag", "area_percent_of_strongest": 11, "kinetic_energy_and_motion": "Ta 51%, O 49%"}, {"frequency_cm-1": 300, "symmetry": "Ag", "area_percent_of_strongest": "<1", "kinetic_energy_and_motion": "O 100%"}, {"frequency_cm-1": 479, "symmetry": "B3g", "area_percent_of_strongest": "<1", "kinetic_energy_and_motion": "O 99%; stretches Ta–O"}, {"frequency_cm-1": 499, "symmetry": "Ag", "area_percent_of_strongest": 1, "kinetic_energy_and_motion": "O 95%; stretches Ta–O"}, {"frequency_cm-1": 563, "symmetry": "B3g", "area_percent_of_strongest": "<1", "kinetic_energy_and_motion": "O 98%; stretches Ta–O"}, {"frequency_cm-1": 576, "symmetry": "Ag", "area_percent_of_strongest": 74, "kinetic_energy_and_motion": "O 99%; stretches Ta–O"}, {"frequency_cm-1": 678, "symmetry": "B2g", "area_percent_of_strongest": "<1", "kinetic_energy_and_motion": "O 99%; stretches Ta–O"}, {"frequency_cm-1": 678, "symmetry": "B1g", "area_percent_of_strongest": 10, "kinetic_energy_and_motion": "O 99%; stretches Ta–O"}, {"frequency_cm-1": 1005, "symmetry": "B3g", "area_percent_of_strongest": "<1", "kinetic_energy_and_motion": "O 96%; stretches Ta–O"}], "optical_modes_by_where_symmetry_allows_them": {"Raman": "7Ag + 3B1g + 4B2g + 7B3g", "infrared": "6B1u + 6B2u + 3B3u", "neither Raman nor infrared": "3Au"}, "mean_electronic_permittivity": 4.71}, "measured": ["Measured on Ta2O5 (phase not stated): electronic permittivity 4.84 (from refractive index squared)."], "structure": {"origin_choice": 2, "cell": {"a": 3.837, "b": 13.004, "c": 3.876}, "sites": [["Ta", "4e", 0.25, 0.1041, 0.0299], ["O", "2a", 0.25, 0.25, 0.0062], ["O", "4e", 0.25, 0.1008, 0.5095], ["O", "4e", 0.25, 0.5649, 0.9973]], "relaxed_in": "r²SCAN", "starting_structure": "a calculated one from the Materials Project"}, "ground_state": {"method": "r²SCAN", "program": "dft", "energy_above_hull_meV_per_atom": 14, "magnetic_order": "none"}, "notes_on_the_results": {"notes": ["The line at 576 cm⁻¹ is 74% as strong as the strongest, so the calculation's error could make them change places.", "In the vibration at 51 cm⁻¹, with the largest move of an atom taken as 0.1 Å, the first-order changes of length include −0.04 to +0.04 Å for Ta–O (1.86 to 2.20 Å long, and changing most at 2.02).", "For the three strongest lines, the sites with at least 15% of the kinetic energy are: Ta (95%) in the Ag line at 51 cm⁻¹; O2 (85%) in the Ag line at 576 cm⁻¹; O3 (45%) and O1 (37%) in the Ag line at 256 cm⁻¹. An element's sites are numbered in the structure's order.", "A separate calculation of its harmonic spectrum, by frozen waves, found no imaginary mode at its own wavevectors.", "The remaining notes are on the crystal's structure and ground state.", "The crystal lies 14 meV per atom above another structure of this formula, one built by analogy with a form of Nb₂O₅, in space group C2/c."]}, "run_times": {"this_property": ["r²SCAN DFPT Γ-point phonons, permittivity and Born charges with their ground state (14 atoms, 50 k-points, further k-points of its own for the field's response): 19 s on 16 vCPUs (AMD EPYC).", "r²SCAN DFPT Raman tensors and χ⁽²⁾ with their ground state (14 atoms, 32 k-points, 192-point k-mesh for the density and further k-points of its own for the field's response): 96 s on 16 vCPUs (AMD EPYC).", "Together these used 31 vCPU-minutes."]}}